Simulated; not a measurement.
{"formula": "AgCuGa2O4", "space_group": "P-6m2", "property": "point defect", "of": {"defect": "Sr on Ag's site"}, "method": {"name": "HSE06 supercell at one k-point, with the atoms held where r²SCAN left them after a search in PBEsol, and corrected for its size", "program": "VASP 6.6.1, with our DFT code for the band gap and the permittivities, and pydefect 0.10.1 for the correction"}, "notes": ["Charges from +1 to −1 were calculated, in a supercell of 96 atoms whose images lie 10.3 Å apart. There, at one mean-value k-point, away from Γ, VASP relaxed ten defect structures with PBEsol, and then, with r²SCAN, the best at each charge that the defect held. A relaxation stops, often at its first step in the second functional, once it is predicted to gain under 4 meV more in the first or 8 meV in the second, and that gain is counted. One that runs out of steps may have up to 50 meV left. The size correction (after Kumagai and Oba) uses a static permittivity of 7.6 to 11.6 by axis.", "Only the nearest neighbours are listed, so longer bonds may be left out.", "A shallow level's depth isn't the hybrid's own, since the model takes its mass and permittivity from the study in r²SCAN.", "The remaining notes are on the crystal's structure and ground state.", "r²SCAN binds monovalent Cu in oxides too weakly against divalent Cu and the metal, by about 0.1 eV for each Cu atom in our test against measurement. So it makes Cu₂O unstable against CuO and Cu, though the real one is stable.", "r²SCAN puts Cu's and Ag's filled d levels too high, so such a compound's gap is typically 0.8 to 1.5 eV too narrow, and can close."], "caution": "Some of these results are doubtful; see the notes after them.", "values": {"host_band_gap_eV": 1.64, "stable_charges": [1, 0], "transition_levels": [{"charges": "+1/0", "above_valence_band_eV": 1.58, "below_conduction_band_eV": 0.06, "kind": "shallow donor"}]}, "structure": {"cell": {"a": 2.976, "c": 11.924}, "sites": [["Ag", "1a", 0, 0, 0], ["Cu", "1d", "1/3", "2/3", 0.5], ["Ga", "2i", "2/3", "1/3", 0.2605], ["O", "2g", 0, 0, 0.1763], ["O", "2h", "1/3", "2/3", 0.3449]], "relaxed_in": "r²SCAN", "starting_structure": "a calculated one from the Open Quantum Materials Database"}, "ground_state": {"method": "r²SCAN", "program": "our DFT code", "energy_above_hull_meV_per_atom": 31, "magnetic_order": "none"}, "notes_on_the_results": {"notes": ["VASP then ran HSE06 on two of the defect's structures and on the perfect cell, with the atoms held. Those are the states that were stable in r²SCAN or might become so, and the hybrid hasn't tested any other charge. The valence-band top is the perfect cell's highest level, moved by r²SCAN's step from its k-point to the true top, and the gap of 1.6 eV is HSE06's by our DFT code.", "As the Fermi level rises through the gap, the defect's charge goes from +1 to 0. (+1/0) is shallow: no deeper state of its electron was found, and a hydrogen-like model with a calculated band mass of 0.47 free-electron masses binds it by roughly 0.063 eV. No negative state was found to be stable in the gap.", "Counting from the valence-band top, the study from r²SCAN's energies, in the same gap, has (+1/0) shallow, about 0.063 eV from the conduction-band bottom by a hydrogen-like model.", "At a charge of +1, it has 2 O at 2.27 Å, where Ag had 2 O at 2.10 Å.", "In HSE06 some of the charge is in a band at a charge of 0, so that state is left out.", "At a charge of −1 the extra electrons spread widely from each of the search's usual starting structures that settled in PBEsol, whose conduction band lies too low. So four distorted starting structures were relaxed again at a k-point where that band lies 0.70 eV higher. None gave a settled structure with those electrons localised in the gap. A DX centre isn't ruled out.", "These further numbers aren't settled. A state at a charge of 0 isn't counted, since some of the charge is in a band. If it is counted, then by HSE06's own states, at +1 and 0, (+1/0) lies 0.17 eV inside the conduction band. The energy of so spread an electron depends on the cell. At its one k-point, the perfect crystal's lowest empty level lies 0.51 eV above the conduction-band bottom, and the electron gains up to 0.12 eV by exchange with itself."], "on_the_method": {"known_error": "Twenty donors' levels were 0.13 eV from measured ones on average, but the eight deeper than 0.1 eV were 0.3 off and the worst 1.2."}}, "run_times": {"this_property": ["Our DFT code, r²SCAN single point (8 atoms, 128 k-points): 8 s on 4 vCPUs (AMD EPYC).", "Our DFT code, HSE06 single point with band energies (8 atoms, 243 k-points, bands at 4 k-points): 70 s on 16 vCPUs (AMD EPYC).", "Our DFT code, r²SCAN single point with band energies (8 atoms, 300 k-points, bands at 4 k-points): 6 s on 4 vCPUs (AMD EPYC).", "Our DFT code, r²SCAN DFPT Γ-point phonons, permittivity and Born charges with their ground state (8 atoms, 363 k-points, further k-points of its own for the field's response): 34 s on 16 vCPUs (AMD EPYC).", "pydefect, finite-size charge corrections, 10 runs: 2 to 3 s each on 4 vCPUs (AMD EPYC), summing to 27 s.", "Its runs, timed or not, include those on the perfect crystal, and the semilocal search for the defect's structures."]}}